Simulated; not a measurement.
{"formula": "Cs3WCl2F6", "space_group": "C2/m", "property": "relaxed structure and formation energy", "method": {"name": "r²SCAN+U (U = 3 eV on W)", "program": "dft", "known_error": "On oxides and halides with a U in our tests, it missed measured formation enthalpies by 0.03 eV per atom and volumes by 1% on average. Its competing phases and elements may have used any of our builds. Put on one zero, their energies agreed within 0.13 meV per atom in nine of ten, but about one magnetic run in fifty ended in another state."}, "notes": ["The values with spin–orbit coupling rest on a further run, with no atom moved and the spins started along c. All the others leave it out.", "The hull is built from a list of measured and predicted phases of these elements, in the same method. Most of those were relaxed by a learned potential and then loosely by DFT, which in a few left the potential's cell as it was.", "The energies of the metals with a U, and of O₂, F₂ and Cl₂, each have a shift that is fitted to measured formation enthalpies.", "In our tests on fluorides of Cr and Co, the method favoured the metal's higher valence by about 0.2 eV per metal atom, which bears on the energy above the hull.", "A label such as Cs1 counts that element's sites, in the structure's order.", "The formation energy is relative to bcc Cs, W's fitted energy, Cl₂'s fitted energy and F₂'s fitted energy.", "Our list of phases has no other structure of this formula, so none was compared.", "The formation energy isn't corrected for spin–orbit coupling.", "The gap in r²SCAN+U may be too narrow, but a U on Mo or W can also open a gap in a crystal that is really a metal.", "The magnetic orders were compared without spin–orbit coupling, which is strong on W, and can change which is lowest.", "r²SCAN+U can choose the wrong magnetic order, or give one to a crystal that really has none.", "A U can give moments to a compound with one d electron that really has none, as it does the metal SrVO₃, and VO₂, whose ions really pair."], "caution": "Some of these results are doubtful; see the notes after them.", "values": {"formation_energy_eV_per_atom": -2.673, "energy_above_hull_meV_per_atom": 52, "band_gap_eV": 2.19, "gap_is_direct": false, "least_direct_gap_eV": 2.21, "density_g_per_cm3": 3.57, "volume_Å3_per_atom": 29.76, "magnetic_order": "ferromagnetic", "kind_of_order_is_decided_in_this_method": false, "net_moment_μB_per_formula_unit": 1.0, "band_gap_with_spin_orbit_eV": 2.07, "dimensions_of_bonding": 3, "is_polar": false, "nearest_neighbours_Å": {"W–F": 1.9, "Cs–F": 3.16, "Cs–Cl": 3.29}, "neighbours": {"Cs1": "4 F at 3.16 Å and 2 Cl at 3.29 Å", "Cs2": "4 F (2 at 3.27 and 2 at 3.84 Å) and 4 Cl (2 at 3.40 and 2 at 3.43 Å) [distorted CsF₄Cl₄ hexagonal bipyramid]", "W": "6 F (4 at 1.90 and 2 at 1.91 Å) [WF₆ octahedron, angles 85 to 95°]", "Cl": "5 Cs (1 at 3.29, 2 at 3.40 and 2 at 3.43 Å)", "F1": "1 W at 1.91 Å and 2 Cs at 3.27 Å", "F2": "1 W at 1.90 Å and 2 Cs at 3.16 and 3.84 Å"}, "lowest_mixture_of_other_formulas": [{"formula": "CsWF6", "space_group": "R-3", "share_of_atoms": 0.667, "formation_energy_eV_per_atom": -2.97, "structure_is_from": "our own calculations"}, {"formula": "CsCl", "space_group": "Pm-3m", "share_of_atoms": 0.333, "formation_energy_eV_per_atom": -2.236, "structure_is_from": "the Materials Project"}], "energy_above_that_mixture_meV_per_atom": 52}, "structure": {"cell": {"a": 16.821, "b": 8.341, "c": 5.092, "beta": 90.69}, "sites": [["Cs", "2a", 0, 0, 0], ["Cs", "4f", 0.25, 0.25, 0.5], ["W", "2d", 0, 0.5, 0.5], ["Cl", "4i", 0.1956, 0, 0.9935], ["F", "4i", 0.3939, 0, 0.364], ["F", "8j", 0.035, 0.3316, 0.2772]], "relaxed_in": "r²SCAN+U (U = 3 eV on W)", "before_relaxation": {"source": "a calculated one from the Alexandria database", "space_group": "C2/m", "cell": {"a": 16.945, "b": 8.481, "c": 5.072, "beta": 94.01}, "sites": [["Cs", "2a", 0, 0, 0], ["Cs", "4f", 0.25, 0.25, 0.5], ["W", "2d", 0, 0.5, 0.5], ["Cl", "4i", 0.1932, 0, 0.9783], ["F", "4i", 0.3971, 0, 0.3095], ["F", "8j", 0.0415, 0.3315, 0.2871]]}}, "notes_on_the_results": {"notes": ["DFT reaches this structure both by itself and after a learned potential has taken the relaxation's first steps. No distortion of lower symmetry was looked for, except any that an order of spins or orbitals brings, so the crystal may be unstable against one.", "The lowest orders that were compared lie within 1 meV per magnetic atom of each other, so in this method the crystal would order only below about 10 K, if at all, unless other pairs of spins couple more strongly.", "The magnetic order is undecided, since the lowest states are too close to rank with confidence.", "Occupations of the d shells' natural orbitals, out of 1 for each spin, with U = 3 eV on W: W, majority 0.97, 0.32 × 2, 0.25, 0.24 and minority 0.31 × 2, 0.23 × 2, 0.18.", "The electrons with a U may settle in several states, and this is the lowest that a search found in this cell.", "The band gap is indirect, from the zone-boundary point k = (1, 0, −0.5) to the zone-boundary point k = (0.5, 0.5, −0.5). Both edges of the gap belong to the majority spin. The least direct gap within one spin lies at the zone-boundary point k = (0.5, 0.5, −0.5). Here k is in the reciprocal axes of the conventional cell."]}, "run_times": {"relaxation_and_ground_state": ["The learned potential PET-MAD, first guess at the structure, which DFT may not use (12 atoms): 12 s on 4 vCPUs (AMD EPYC).", "r²SCAN+U single point, 13 runs: from 9 s (12 atoms, 24 k-points, light settings) to 47 s (12 atoms, 48 k-points, spin-polarised, light settings) on 4 vCPUs (Intel Xeon), summing to 6.7 min.", "r²SCAN+U single point, 6 runs (spin-polarised): from 5 s (24 atoms, 16 k-points, light settings) to 16 s (24 atoms, 60 k-points) on 16 vCPUs, summing to 63 s.", "r²SCAN+U search for the lowest filling of the orbitals, 3 runs (12 atoms, 9 k-points, spin-polarised, light settings): 33 s to 2.0 min each on 4 vCPUs (Intel Xeon), summing to 4.5 min.", "r²SCAN+U relaxation, 2 runs (12 atoms, spin-polarised): 8 s (16 k-points, 7 steps) and 32 s (24 k-points, 12 steps) on 16 vCPUs.", "r²SCAN+U single point with band energies, 2 runs (12 atoms, 120 k-points, spin-polarised): 10 s (bands at 41 k-points) and 31 s (bands at 78 k-points) on 16 vCPUs.", "r²SCAN+U single point with band energies (12 atoms, 16 k-points, bands at 12 k-points, spin-polarised): 21 s on 4 vCPUs (Intel Xeon).", "r²SCAN+U+SOC single point with band energies, 2 runs (12 atoms, 16 k-points): 11 s (bands at 12 k-points) and 14 s (with a search for the band edges over many further k-points) on 16 vCPUs (AMD EPYC).", "Together these used 92 vCPU-minutes."]}}